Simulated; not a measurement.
{"formula": "YWO4Br", "space_group": "P-1", "property": "electric field gradients and quadrupole couplings", "method": {"name": "r²SCAN", "program": "dft", "known_error": "In our tests on 74 crystals, 83 quadrupole couplings of various elements lay typically 10% from the measured ones, and within 25% four times in five, though small ones can be far off."}, "notes": ["The gradients are for atoms at rest. Vzz is the tensor's principal value of largest size. A coupling is the size of eQVzz/h, for the isotope's tabulated quadrupole moment Q (Stone, IAEA, INDC(NDS)-0833, 2021). A site's number counts its element's sites in the structure's order.", "Spin–orbit coupling is left out, which can move the gradients at and beside W. In our tests it moved some heavy elements' by next to nothing, and Bi's in Bi₂Se₃ by over half.", "We haven't compared a gradient at W1 and W2 with measurement, so the known error doesn't cover it.", "The remaining notes are on the crystal's structure and ground state.", "The gap in r²SCAN is typically 20 to 30% too narrow, by our tests."], "caution": "Some of these results are doubtful; see the notes after them.", "values": {"sites": {"Y1": {"Vzz_1e21_V_per_m2": -7.01, "asymmetry": 0.91}, "Y2": {"Vzz_1e21_V_per_m2": -7.38, "asymmetry": 0.7}, "W1": {"Vzz_1e21_V_per_m2": 11.7, "asymmetry": 0.38}, "W2": {"Vzz_1e21_V_per_m2": -14.2, "asymmetry": 0.39}, "O1": {"Vzz_1e21_V_per_m2": -3.61, "asymmetry": 0.84, "isotope": "17O", "quadrupole_coupling_size_MHz": 2.24, "highest_NQR_line_MHz": 0.607}, "O2": {"Vzz_1e21_V_per_m2": -2.98, "asymmetry": 0.57, "isotope": "17O", "quadrupole_coupling_size_MHz": 1.84, "highest_NQR_line_MHz": 0.523}, "O3": {"Vzz_1e21_V_per_m2": 3.37, "asymmetry": 0.68, "isotope": "17O", "quadrupole_coupling_size_MHz": 2.09, "highest_NQR_line_MHz": 0.581}, "O4": {"Vzz_1e21_V_per_m2": 2.05, "asymmetry": 0.65, "isotope": "17O", "quadrupole_coupling_size_MHz": 1.27, "highest_NQR_line_MHz": 0.355}, "O5": {"Vzz_1e21_V_per_m2": 2.81, "asymmetry": 0.55, "isotope": "17O", "quadrupole_coupling_size_MHz": 1.74, "highest_NQR_line_MHz": 0.496}, "O6": {"Vzz_1e21_V_per_m2": 2.6, "asymmetry": 0.68, "isotope": "17O", "quadrupole_coupling_size_MHz": 1.61, "highest_NQR_line_MHz": 0.449}, "O7": {"Vzz_1e21_V_per_m2": 2.18, "asymmetry": 0.67, "isotope": "17O", "quadrupole_coupling_size_MHz": 1.35, "highest_NQR_line_MHz": 0.377}, "O8": {"Vzz_1e21_V_per_m2": 2.52, "asymmetry": 0.86, "isotope": "17O", "quadrupole_coupling_size_MHz": 1.56, "highest_NQR_line_MHz": 0.422}, "Br1": {"Vzz_1e21_V_per_m2": 8.35, "asymmetry": 0.3, "Vzz_axis": "at 36° to its shortest bond (to Y)", "isotope": "79Br", "quadrupole_coupling_size_MHz": 62.3, "highest_NQR_line_MHz": 31.6}, "Br2": {"Vzz_1e21_V_per_m2": 12.5, "asymmetry": 0.17, "Vzz_axis": "at 18° to its shortest bond (to Y)", "isotope": "79Br", "quadrupole_coupling_size_MHz": 93.5, "highest_NQR_line_MHz": 47.0}}}, "structure": {"cell": {"a": 6.967, "b": 7.25, "c": 10.884, "alpha": 102.76, "beta": 108.29, "gamma": 94.81}, "sites": [["Y", "2i", 0.1239, 0.337, 0.2342], ["Y", "2i", 0.1676, 0.1025, 0.7313], ["W", "2i", 0.224, 0.8166, 0.1329], ["W", "2i", 0.2675, 0.5847, 0.6252], ["O", "2i", 0.092, 0.0092, 0.1839], ["O", "2i", 0.1468, 0.6303, 0.1976], ["O", "2i", 0.1579, 0.7791, 0.7025], ["O", "2i", 0.1526, 0.7371, 0.9573], ["O", "2i", 0.1608, 0.5024, 0.4474], ["O", "2i", 0.2284, 0.3946, 0.6966], ["O", "2i", 0.4669, 0.349, 0.3337], ["O", "2i", 0.4919, 0.8885, 0.2038], ["Br", "2i", 0.2364, 0.9894, 0.478], ["Br", "2i", 0.3142, 0.2786, 0.0177]], "relaxed_in": "r²SCAN", "starting_structure": "a calculated one from the Materials Project"}, "ground_state": {"method": "r²SCAN", "program": "dft", "energy_above_hull_meV_per_atom": 0, "magnetic_order": "none"}, "notes_on_the_results": {"notes": ["By Löwdin's projections, Br1's p orbital along the axis of Vzz holds 1.76 electrons, and the two across it 1.86 each on average; Br2's p orbital along the axis of Vzz holds 1.75 electrons, and the two across it 1.88 each on average. These counts move charge from anions to cations, so they compare only between sites with like neighbours, and to about 0.03 electron. In our tests an imbalance of under 0.2 electron followed the gradient poorly.", "Where the asymmetry is near 1, Vzz's sign and axis say little."]}, "run_times": {"this_property": ["r²SCAN single point with electric field gradients (28 atoms, 84 k-points): 18 s on 16 vCPUs (AMD EPYC).", "r²SCAN single point (28 atoms, 84 k-points): 39 s on 16 vCPUs (AMD EPYC).", "Together these used 15 vCPU-minutes."]}}